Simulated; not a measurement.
{"formula": "K2UO4", "space_group": "I4/mmm", "property": "refractive index and optical absorption", "method": {"name": "r²SCAN by independent particles, moved to HSE06's gap, without excitons, local fields, phonons or spin–orbit coupling", "program": "dft", "known_error": "In our tests on 54 crystals with direct gaps over 1.2 eV, it missed the refractive index measured below the gap by 3% on average, while Abbe numbers were about a quarter too high, and absorption near the edge was often only half the measured."}, "notes": ["The onsets share the error of HSE06's gap. In our three tests on gaps that end in an empty f level, HSE06 without spin–orbit coupling lay 0 to 1.1 eV above the measured optical gap.", "Coordinates of k are in the reciprocal axes of the conventional cell.", "The remaining notes are on the crystal's structure and ground state.", "Where empty 5f levels set the gap, that in r²SCAN can be far narrower than a hybrid functional's, and we haven't tested it against measurement.", "With spin–orbit coupling a gap in r²SCAN is usually too narrow, so it needn't be nearer the real one than the gap without."], "caution": "Some of these results are doubtful; see the notes after them.", "values": {"refractive_index_at_long_wavelengths": 1.83, "electronic_permittivity": 3.36, "refractive_index_at_589_nm": 1.87, "refractive_index_at_589_nm_by_polarisation": {"across c": 1.87, "along c": 1.88}, "birefringence_at_long_wavelengths": 0.02, "birefringence_at_589_nm": 0.004, "abbe_number": 28, "onset_of_direct_absorption_at_1_per_μm_eV": 4.68, "onset_above_band_gap_eV": 0.76, "onset_of_direct_absorption_at_10_per_μm_eV": 4.73, "direct_absorption_at_589_nm_per_μm": 0, "efficiency_of_an_ideal_solar_cell_0.5_μm_thick_by_direct_absorption_percent": 0.0}, "structure": {"cell": {"a": 4.34, "c": 13.2}, "sites": [["K", "4e", 0, 0, 0.3491], ["U", "2a", 0, 0, 0], ["O", "4c", 0, 0.5, 0], ["O", "4e", 0, 0, 0.146]], "relaxed_in": "r²SCAN", "starting_structure": "a measured one from the Crystallography Open Database"}, "ground_state": {"method": "r²SCAN", "program": "dft", "energy_above_hull_meV_per_atom": 0, "magnetic_order": "none"}, "notes_on_the_results": {"notes": ["Every transition is moved up by 1.79 eV, which makes the least direct gap 4.09 eV, as in HSE06. The band gap in HSE06 is 3.92 eV, and without phonons nothing is absorbed between the two.", "The transition across r²SCAN's least direct gap, at the zone-boundary point k = (0, 0, 1), is forbidden or nearly so: its Kane energy 2|p|²/m is under 0.01 eV. No transition at that point up to 3.0 eV higher has a mean Kane energy of 1 eV.", "Direct absorption that is under 1 per μm, but can still matter in a thick piece, begins at the least direct gap of 4.09 eV.", "Some polarisation reaches 1 per μm at 4.68 eV, and at 4.90 eV all of them do, a spread of 0.22 eV. By axis, it is first reached at 4.68 eV across c and 4.90 eV along c.", "Up to 11 eV, the mean ε₂, smoothed, has 6 peaks, of which the lowest in energy and the most prominent are 3.3 at 5.0 eV, 4.0 at 7.1 eV, 3.5 at 9.0 eV and 4.2 at 9.6 eV.", "With an empty 5f shell, the real absorption can begin far under HSE06's gap. UO₃'s begins about 1 eV under it (Wei et al., Chem. Sci. 16, 6744, 2025), and uranyl salts absorb from 2.5 eV (Skrodzki et al., Sci. Rep. 8, 11629, 2018), though our HSE06 gives UO₂F₂ a gap of 5.0 eV. If p, d or f levels of uranium form a band edge, spin–orbit coupling mixes them, which can brighten a weak or forbidden transition, though not one that parity forbids, and can shrink the spread between polarisations. r²SCAN misplaces the f levels of uranium, so the transitions from or to them are unreliable.", "Spin–orbit coupling, which is left out, narrows the least direct gap by 0.42 eV, and may move the onsets by as much."]}, "run_times": {"this_property": ["HSE06 single point with band energies (7 atoms, 72 k-points, bands at 1 k-point): 16 s on 16 vCPUs (AMD EPYC).", "r²SCAN single point with independent-particle optics, 2 runs (7 atoms, 147 k-points): 4 s (1 k-point for the optics, 24 empty bands) and 28 s (38 empty bands) on 4 vCPUs (AMD EPYC).", "Together these used 6.4 vCPU-minutes."]}}